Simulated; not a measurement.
{"formula": "CaScF5", "space_group": "C2/c", "property": "relaxed structure and formation energy", "method": {"name": "r²SCAN", "program": "dft", "known_error": "On oxides and halides in our tests, it missed measured formation enthalpies by 0.07 eV per atom and volumes by 1% on average. Its competing phases and elements may have used any of our builds. Put on one zero, their energies agreed within 0.13 meV per atom in nine of ten, but about one magnetic run in fifty ended in another state."}, "notes": ["A learned potential took the relaxation's first steps, and DFT finished it. No distortion of lower symmetry was looked for, except any that an order of spins or orbitals brings, so the crystal may be unstable against one.", "The hull is built from a list of measured and predicted phases of these elements, in the same method. Most of those were relaxed by a learned potential and then loosely by DFT, which in a few left the potential's cell as it was.", "In our tests the cohesive energies of 22 transition metals missed by 0.4 eV per atom on average, and a compound carries its elements' errors in proportion.", "A label such as F1 counts that element's sites, in the structure's order.", "The formation energy is relative to fcc Ca, hcp Sc (ferromagnetic in r²SCAN, unlike the real metal; the moments lower that metal by about 40 meV per Sc atom) and F₂ molecules.", "Our list of phases has no other structure of this formula, so none was compared.", "The gap of a halide in r²SCAN is typically 25 to 35% too narrow, by our tests."], "structure": {"cell": {"a": 9.204, "b": 6.637, "c": 7.815, "beta": 115.09}, "sites": [["Ca", "4e", 0, 0.4581, 0.25], ["Sc", "4a", 0, 0, 0], ["F", "4e", 0, 0.0909, 0.25], ["F", "8f", 0.0122, 0.3008, 0.9672], ["F", "8f", 0.236, 0.0239, 0.6225]], "relaxed_in": "r²SCAN", "before_relaxation": {"source": "a calculated one from the Alexandria database", "space_group": "C2/c", "cell": {"a": 9.282, "b": 6.722, "c": 7.918, "beta": 115.17}, "sites": [["Ca", "4e", 0, 0.4597, 0.25], ["Sc", "4a", 0, 0, 0], ["F", "4e", 0, 0.0901, 0.25], ["F", "8f", 0.0121, 0.2999, 0.9664], ["F", "8f", 0.236, 0.0235, 0.6219]]}}, "values": {"formation_energy_eV_per_atom": -4.216, "energy_above_hull_meV_per_atom": 35, "cohesive_energy_eV_per_atom": 5.72, "band_gap_eV": 7.22, "gap_is_direct": true, "least_direct_gap_eV": 7.22, "density_g_per_cm3": 2.77, "volume_Å3_per_atom": 15.44, "magnetic_order": "none", "dimensions_of_bonding": 3, "is_polar": false, "nearest_neighbours_Å": {"Sc–F": 1.97, "Ca–F": 2.2}, "neighbours": {"Ca": "7 F at 2.20 to 2.49 Å [distorted CaF₇ pentagonal bipyramid]", "Sc": "6 F (2 at 1.97, 2 at 2.02 and 2 at 2.04 Å) [ScF₆ octahedron, angles 82 to 98°]", "F1": "2 Sc at 2.04 Å (146° apart) and 1 Ca at 2.44 Å", "F2": "1 Sc at 2.02 Å and 2 Ca at 2.30 and 2.49 Å", "F3": "1 Sc at 1.97 Å and 1 Ca at 2.20 Å"}, "shortest_distances_of_other_pairs_Å": {"Ca–Sc": 3.61, "Sc–Sc": 3.91, "Ca–Ca": 3.95}, "lowest_mixture_of_other_formulas": [{"formula": "ScF3", "space_group": "Pm-3m", "share_of_atoms": 0.571, "formation_energy_eV_per_atom": -4.256, "structure_is_from": "the Materials Project"}, {"formula": "CaF2", "space_group": "Fm-3m", "share_of_atoms": 0.429, "formation_energy_eV_per_atom": -4.245, "structure_is_from": "the Materials Project"}], "energy_above_that_mixture_meV_per_atom": 35}, "notes_on_the_results": {"notes": ["Through its 7 F, Ca shares edges with 2 Ca and 2 Sc, and corners with 4 Sc. Through its 6 F, Sc shares edges with 2 Ca, and corners with 4 Ca and 2 Sc (Sc–F–Sc 146°).", "No moments survive from a start with parallel spins.", "The band gap is direct, at Γ. The conduction bands are as low at the zone-boundary point k = (0.5, 0.5, 0), to within 0.01 eV. Here k is in the reciprocal axes of the conventional cell."]}, "run_times": {"relaxation_and_ground_state": ["The learned potential PET-MAD, first guess at the structure, which DFT may not use (14 atoms): 13 s on 4 vCPUs (AMD EPYC).", "r²SCAN single point, 2 runs (14 atoms): 16 s (48 k-points, spin-polarised) and 17 s (192 k-points) on 4 vCPUs (AMD EPYC).", "r²SCAN relaxation (14 atoms, 48 k-points, 4 steps): 6 s on 16 vCPUs (AMD EPYC).", "r²SCAN single point with band energies (14 atoms, 48 k-points, bands at 104 k-points): 9 s on 16 vCPUs (AMD EPYC).", "r²SCAN single point with band energies (14 atoms, 48 k-points, bands at 40 k-points): 10 s on 4 vCPUs (AMD EPYC).", "Together these used 7.7 vCPU-minutes."]}}